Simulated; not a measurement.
{"material": "amorphous SiO₂/largely crystalline HfO₂ with an oxide layer of 75% Dy and 25% Sc", "family": "dipole layers between amorphous silica and largely crystalline hafnia", "design": {"dopant": "Sc", "codopant": "Dy", "share": 75}, "added_cations_1e14_per_cm2": {"Dy": 5.44, "Sc": 1.81}, "method": "Learned potentials made this structure. NEP89 quenched the two films, and PET-MAD relaxed them, and then, with every mass set to 25 u, melted the middle of the stack at 5000 K, held it at 3200 K for 4.5 ps, cooled it to 1400 K in 9 ps and then to 100 K, and relaxed it. r²SCAN in our DFT code at 500 eV (PAW, Γ point, dipole correction) then relaxed it for up to 12 steps, towards 0.12 eV/Å. Atoms tagged 0 stayed where the potentials put them, and those tagged 2 moved as one body. The undoped stacks' and crystalline oxides' values were calculated beforehand in our DFT code, with the same PAW files. A threshold shift is the vacuum step of a blank, which is the same stack with a layer of HfO₂, less this stack's. The learned potential is poor for open 4f shells, so it melted Y in place of Dy, and only the DFT relaxation tells the two apart. There Dy is trivalent, with its 4f electrons held in the core, so their levels are left out of the gap.", "check_against_measurements": "This method missed its check: for six elements, differences between mean shifts were 0.32 V off, where 0.25 was allowed and predicting no change gives 0.44. That supports a large change's direction, and not its size. The other quantities are unchecked. Measured with Dy alone, in other stacks: about −0.25 V from a 1 nm cap, of which an unknown share reached the interface (Van Elshocht et al., Journal of Vacuum Science and Technology B 27, 209, 2009). Measured with Sc alone, in other stacks: −0.05 V for a whole film of its oxide, with fixed charge taken out (Adachi et al., ECS Transactions 11(4), 157, 2007).", "limits": "There is no silicon channel, gate metal or fixed charge, and the layer was put at the interface by hand. The potentials have no explicit long-range electrostatics. PET-MAD's energies favour large dipoles more than r²SCAN's do, so it probably exaggerates differences between layers. The slab's free faces can set its gap. The melt's height is fixed by an assumed volume for each oxide, which the added thickness mostly repeats.", "note": "This is one small glass. Its step scatters from glass to glass by 0.6 to 1.2 V, depending on the layer, so only the mean of many is a prediction. A state's shares are as our DFT code divides it among the atoms, and another division would give other shares.", "caution": "Some of these results are doubtful; see the notes after them.", "zero_of_the_shifts": "The blank only adds HfO₂ to HfO₂, which should shift nothing, yet its vacuum step lies 0.26 ± 0.05 V from that of the stack with no layer, for an unknown cause. So the zero of these shifts is unsure by about that much, and those from the blank were mostly more negative than the measured ones.", "threshold_shift_of_all_cells_V": {"mean": -0.432, "standard_error": 0.078, "cells": 127, "mean_from_the_stack_with_no_layer": -0.169}, "r2SCAN": {"vacuum_step_hafnia_less_silica_eV": -0.227, "slab_gap_eV": 3.826, "highest_filled_state_shares": {"O": 0.96, "Si": 0.0, "Hf": 0.04, "Dy": 0.0, "Sc": 0.0}, "lowest_empty_state_shares": {"O": 0.36, "Si": 0.01, "Hf": 0.34, "Dy": 0.02, "Sc": 0.27}, "threshold_shift_V": -1.598, "largest_force_left_eV_per_angstrom": 0.095, "dopants": {"Dy": {"effective_coordination_number": 4.98, "oxygen_bond_angstrom": 2.228, "share_of_its_oxygens_on_Si": 0.39, "share_of_its_oxygens_on_Hf": 0.64}, "Sc": {"effective_coordination_number": 5.07, "oxygen_bond_angstrom": 2.074, "share_of_its_oxygens_on_Si": 0.18, "share_of_its_oxygens_on_Hf": 0.82}}, "Si_O_Si_bridges": 43, "oxygens_on_one_Si": 10, "O_O_bonds": 0}, "structure_from_the_learned_potentials": {"cell_angstrom": [10.5, 10.5, 29.0], "elements": "O Si O O O O O O Si Si O O O Si O O O Si O O Si O O O Si Si O Si Si Si Si O O O O O O Si Si O Si O Si O O O O O Si Si O O O Si O O O Si O O Si O Si O O Si Si O O O O O Hf O O O Hf O O O O O O O O O Hf O Hf O O O O O O O Hf O O O O O Hf O Hf O O O Hf O Hf Hf Hf O O O Hf O Hf Hf O O O Hf Hf O Hf O Hf O O Hf O O O Hf O Hf Hf Hf O Hf O O O Dy Dy Sc O Dy O O O O O Sc O O O Dy O O Dy Dy", "tags": "11000011000111110101000110110001100010001001010111000100100101010110100021211122221122221212212211122111121222221212111121122122212211111212211111111111111111111111", "positions_angstrom": [[0.406, 6.798, 10.836], [0.823, 1.082, 9.15], [7.84, 9.416, 5.574], [8.157, 5.403, 7.364], [1.144, 0.239, 5.821], [3.814, 4.537, 5.562], [6.764, 9.133, 10.304], [6.602, 1.04, 9.685], [5.002, 1.686, 6.097], [2.759, 5.348, 6.524], [5.724, 2.92, 5.351], [2.541, 2.426, 11.877], [4.371, 10.159, 9.636], [3.213, 9.974, 10.723], [9.327, 5.234, 12.425], [5.324, 7.272, 13.011], [7.448, 3.324, 8.872], [10.172, 5.395, 11.076], [1.737, 1.59, 7.943], [2.841, 8.442, 11.006], [8.158, 5.497, 5.736], [0.932, 2.723, 5.623], [3.029, 6.828, 5.943], [9.326, 4.949, 9.736], [8.071, 8.666, 11.102], [9.995, 9.21, 8.627], [9.374, 8.682, 10.022], [1.039, 2.842, 11.465], [6.322, 9.556, 6.14], [4.019, 7.942, 6.558], [8.679, 4.283, 8.414], [5.32, 5.778, 9.89], [7.67, 7.242, 11.698], [1.177, 5.092, 6.423], [6.14, 9.698, 7.758], [0.122, 8.522, 5.578], [4.366, 1.973, 13.999], [4.744, 5.787, 8.42], [5.435, 4.437, 5.805], [9.903, 0.354, 8.676], [6.723, 6.407, 12.747], [5.652, 0.36, 5.48], [0.051, 3.935, 6.201], [6.391, 4.949, 12.064], [9.838, 3.474, 7.596], [5.219, 3.211, 10.158], [8.956, 8.503, 7.614], [1.698, 0.043, 10.166], [3.188, 1.492, 13.058], [6.128, 2.44, 9.037], [4.578, 7.365, 7.995], [5.369, 8.294, 5.726], [9.338, 4.465, 5.247], [0.376, 1.825, 14.044], [8.583, 6.984, 5.336], [2.973, 9.179, 6.468], [0.487, 2.342, 10.039], [1.333, 9.26, 6.425], [5.412, 1.902, 7.642], [3.795, 4.869, 11.8], [9.041, 8.372, 5.992], [10.047, 0.612, 14.756], [1.845, 1.586, 6.323], [8.868, 9.513, 12.244], [5.596, 4.886, 7.367], [5.16, 4.601, 11.043], [5.967, 10.113, 9.305], [3.397, 1.702, 5.914], [9.391, 5.569, 20.059], [3.217, 5.222, 8.107], [0.969, 8.95, 7.982], [6.674, 5.241, 5.106], [6.461, 7.635, 23.467], [0.709, 5.677, 15.478], [10.417, 5.896, 23.84], [1.461, 9.101, 16.292], [8.066, 9.608, 18.582], [9.307, 2.365, 20.201], [2.359, 9.392, 23.888], [5.164, 9.384, 23.837], [2.677, 4.137, 22.064], [10.458, 4.148, 21.877], [3.909, 9.462, 20.21], [4.221, 2.289, 20.135], [2.359, 5.886, 23.882], [7.933, 0.638, 22.076], [6.459, 0.635, 23.464], [7.605, 9.389, 23.894], [0.182, 3.924, 19.794], [10.464, 0.639, 21.88], [10.498, 2.086, 12.492], [10.409, 2.4, 23.831], [2.683, 0.637, 22.072], [8.259, 7.653, 18.094], [5.214, 7.629, 21.879], [7.936, 7.642, 22.083], [1.227, 7.507, 15.074], [6.295, 9.141, 19.395], [6.278, 6.225, 19.264], [5.207, 4.134, 21.871], [2.353, 2.391, 23.882], [1.891, 1.223, 14.048], [5.256, 0.459, 19.801], [9.226, 9.616, 20.164], [0.239, 0.164, 16.707], [10.466, 7.653, 21.888], [5.936, 7.349, 16.435], [7.93, 4.143, 22.071], [3.797, 5.886, 22.354], [7.6, 2.388, 23.882], [9.048, 5.892, 22.367], [1.21, 4.141, 23.46], [3.082, 9.487, 17.576], [5.212, 0.631, 21.876], [9.479, 0.845, 18.122], [5.162, 5.88, 23.832], [4.876, 7.591, 19.713], [9.753, 3.754, 17.915], [7.883, 7.511, 16.048], [5.033, 8.208, 14.997], [5.158, 2.387, 23.83], [3.712, 7.78, 18.082], [7.042, 3.874, 18.741], [1.215, 7.642, 23.47], [1.21, 0.641, 23.465], [3.862, 5.948, 20.266], [3.799, 9.388, 22.359], [7.605, 5.885, 23.892], [9.043, 2.392, 22.357], [3.546, 0.136, 12.175], [10.415, 9.4, 23.851], [3.794, 2.388, 22.353], [4.224, 9.83, 15.866], [3.245, 7.187, 14.748], [4.054, 3.254, 17.39], [8.067, 2.44, 17.896], [6.96, 0.97, 18.801], [6.455, 4.136, 23.459], [0.094, 0.688, 19.881], [9.052, 9.392, 22.371], [2.684, 7.64, 22.076], [8.08, 5.668, 18.583], [8.406, 5.627, 16.546], [1.82, 4.213, 18.661], [1.368, 10.254, 18.559], [5.0, 1.709, 16.077], [4.978, 4.317, 19.408], [2.774, 2.212, 18.592], [8.771, 9.558, 16.55], [0.608, 8.729, 11.503], [7.395, 6.236, 14.204], [4.139, 0.651, 18.082], [1.332, 7.832, 13.195], [1.374, 2.19, 20.061], [6.927, 8.982, 14.629], [8.715, 9.604, 14.276], [9.62, 7.849, 14.791], [7.106, 2.209, 16.239], [0.016, 3.164, 14.849], [1.2, 3.931, 16.64], [0.965, 4.421, 11.384], [1.467, 1.738, 16.862], [9.256, 5.031, 14.492], [3.221, 6.778, 12.453]]}, "structure_after_r2SCAN": {"cell_angstrom": [10.5, 10.5, 29.0], "elements": "O Si O O O O O O Si Si O O O Si O O O Si O O Si O O O Si Si O Si Si Si Si O O O O O O Si Si O Si O Si O O O O O Si Si O O O Si O O O Si O O Si O Si O O Si Si O O O O O Hf O O O Hf O O O O O O O O O Hf O Hf O O O O O O O Hf O O O O O Hf O Hf O O O Hf O Hf Hf Hf O O O Hf O Hf Hf O O O Hf Hf O Hf O Hf O O Hf O O O Hf O Hf Hf Hf O Hf O O O Dy Dy Sc O Dy O O O O O Sc O O O Dy O O Dy Dy", "tags": "11000011000111110101000110110001100010001001010111000100100101010110100021211122221122221212212211122111121222221212111121122122212211111212211111111111111111111111", "positions_angstrom": [[0.519, 6.649, 10.759], [0.858, 1.035, 9.172], [7.84, 9.416, 5.574], [8.157, 5.403, 7.364], [1.144, 0.239, 5.821], [3.814, 4.537, 5.562], [6.859, 9.104, 10.294], [6.642, 1.007, 9.659], [5.002, 1.686, 6.097], [2.759, 5.348, 6.524], [5.724, 2.92, 5.351], [2.47, 2.331, 12.138], [4.428, 10.08, 9.724], [3.222, 9.88, 10.764], [9.279, 5.284, 12.386], [5.304, 7.049, 13.035], [7.448, 3.324, 8.872], [10.195, 5.309, 11.084], [1.737, 1.59, 7.943], [2.856, 8.346, 11.061], [8.158, 5.497, 5.736], [0.932, 2.723, 5.623], [3.029, 6.828, 5.943], [9.35, 4.897, 9.736], [8.106, 8.538, 11.124], [9.995, 9.21, 8.627], [9.428, 8.621, 10.034], [0.981, 2.677, 11.629], [6.322, 9.556, 6.14], [4.019, 7.942, 6.558], [8.679, 4.283, 8.414], [5.291, 5.728, 9.896], [7.581, 7.139, 11.682], [1.177, 5.092, 6.423], [6.14, 9.698, 7.758], [0.122, 8.522, 5.578], [4.237, 1.647, 14.248], [4.744, 5.787, 8.42], [5.435, 4.437, 5.805], [9.903, 0.354, 8.676], [6.719, 6.22, 12.747], [5.652, 0.36, 5.48], [0.051, 3.935, 6.201], [6.395, 4.792, 12.002], [9.838, 3.474, 7.596], [5.191, 3.136, 10.106], [8.956, 8.503, 7.614], [1.739, -0.05, 10.135], [3.078, 1.281, 13.239], [6.149, 2.403, 9.023], [4.578, 7.365, 7.995], [5.369, 8.294, 5.726], [9.338, 4.465, 5.247], [0.214, 1.488, 14.149], [8.583, 6.984, 5.336], [2.973, 9.179, 6.468], [0.546, 2.241, 10.137], [1.333, 9.26, 6.425], [5.412, 1.902, 7.642], [3.77, 4.721, 11.752], [9.041, 8.372, 5.992], [9.947, 0.225, 14.866], [1.845, 1.586, 6.323], [8.928, 9.256, 12.332], [5.596, 4.886, 7.367], [5.141, 4.502, 11.006], [6.009, 10.068, 9.327], [3.397, 1.702, 5.914], [9.164, 5.002, 20.262], [3.217, 5.222, 8.107], [0.969, 8.95, 7.982], [6.674, 5.241, 5.106], [6.281, 7.028, 23.683], [0.766, 5.274, 15.498], [10.237, 5.289, 24.056], [1.362, 8.685, 16.359], [7.898, 9.054, 18.803], [9.127, 1.768, 20.409], [2.179, 8.785, 24.104], [4.984, 8.776, 24.053], [2.498, 3.53, 22.28], [10.278, 3.541, 22.093], [3.732, 8.859, 20.426], [4.002, 1.698, 20.378], [2.18, 5.279, 24.098], [7.753, 0.031, 22.292], [6.279, 0.028, 23.68], [7.425, 8.781, 24.109], [-0.033, 3.361, 20.034], [10.284, 0.032, 22.096], [10.424, 1.83, 12.573], [10.23, 1.792, 24.047], [2.503, 0.03, 22.288], [8.095, 7.129, 18.249], [5.034, 7.022, 22.095], [7.756, 7.035, 22.299], [1.228, 7.116, 15.105], [6.118, 8.579, 19.578], [6.131, 5.682, 19.384], [5.027, 3.527, 22.087], [2.173, 1.784, 24.098], [1.748, 0.922, 14.15], [5.026, -0.121, 20.02], [9.055, 9.032, 20.36], [0.094, -0.293, 16.876], [10.286, 7.046, 22.104], [5.882, 6.896, 16.469], [7.75, 3.536, 22.286], [3.618, 5.279, 22.57], [7.421, 1.781, 24.098], [8.868, 5.285, 22.583], [1.03, 3.533, 23.676], [2.94, 8.962, 17.715], [5.033, 0.024, 22.092], [9.315, 0.293, 18.331], [4.983, 5.272, 24.048], [4.714, 7.0, 19.892], [9.46, 3.268, 18.173], [7.841, 7.07, 16.197], [5.022, 7.857, 15.079], [4.978, 1.78, 24.045], [3.586, 7.263, 18.221], [6.893, 3.358, 18.938], [1.036, 7.035, 23.686], [1.03, 0.034, 23.681], [3.709, 5.367, 20.47], [3.619, 8.78, 22.575], [7.426, 5.278, 24.107], [8.863, 1.785, 22.573], [3.475, 0.028, 12.231], [10.235, 8.793, 24.067], [3.614, 1.781, 22.569], [4.157, 9.386, 16.049], [3.222, 6.898, 14.725], [4.027, 2.741, 17.75], [7.86, 1.847, 18.194], [6.784, 0.411, 19.125], [6.276, 3.529, 23.675], [-0.061, 0.112, 20.088], [8.872, 8.785, 22.587], [2.504, 7.033, 22.291], [7.95, 5.116, 18.702], [8.448, 5.192, 16.61], [1.548, 3.694, 18.83], [1.195, 9.738, 18.668], [4.822, 1.243, 16.328], [4.875, 3.72, 19.685], [2.58, 1.771, 18.76], [8.74, 9.032, 16.691], [0.647, 8.557, 11.534], [7.353, 5.949, 14.208], [3.923, 0.13, 18.285], [1.241, 7.535, 13.222], [1.182, 1.635, 20.24], [6.9, 8.631, 14.743], [8.701, 9.15, 14.38], [9.571, 7.354, 14.873], [6.926, 1.559, 16.542], [-0.237, 2.819, 14.929], [0.724, 3.546, 16.853], [0.879, 4.261, 11.556], [1.223, 1.372, 17.024], [9.282, 4.862, 14.442], [3.2, 6.607, 12.456]]}, "notes_on_the_results": {"known_limit": "Where our DFT code holds a lanthanide's 4f shell in the core, it uses pslibrary's PAW files with an added f projector. That projector was set by agreement with VASP, so a repeat in VASP isn't wholly independent. "}, "run_times": ["melt and quench of 2 cells with the learned potential PET-MAD, 64 runs (164 atoms): 2,870 to 5,125 s each on 4 vCPUs (AMD EPYC).", "r²SCAN relaxation in our DFT code, 128 runs (164 atoms): 122 to 1,159 s each on 16 vCPUs (AMD EPYC, Intel Xeon).", "HSE06 single point in our DFT code, 4 runs (164 atoms): 461 to 818 s each on 16 vCPUs (AMD EPYC, Intel Xeon)."]}